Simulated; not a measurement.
{"series": "on hydroxylated hexagonal La₂O₃(0001), with 10.0 OH per nm²: first ZrL₄ binds at O–H and loses L as HL; and in this step H₂O replaces the grafted group's L with OH, releasing HL", "what_changes": "the ligand L", "about": "These values are gathered from the members' own records, and the series may have further members that aren't given here. A pair of members is compared in the methods that have both. The methods disagree on it if two put it in opposite orders, each by more than any stated margin, and it's otherwise too close to tell if one is within that margin. Signs are counted likewise. A percentage is null where the mean size is within the margin. Agreement between methods doesn't show that they're right.", "quantities": [{"quantity": "the adsorption energy, in eV", "methods_and_checks": ["Plane-wave PAW DFT on slabs in the DFT code, with no zero-point terms. A learned potential proposed the structures, r²SCAN+rVV10 converged them, and any other method is a single point on those. This sort of step missed our check against measurements. Against 4 measured apparent activation energies, of silanes with silica's OH and of water with Al–CH₃, with zero-point terms added, r²SCAN+rVV10 was off by 0.27 eV on average (31% of their mean size), and too low in 2. On the same structures the error was 0.26 eV (30%) in HSE06-D3(BJ), 0.28 eV (33%) in rev-vdW-DF2, 0.48 eV (56%) in RPBE. Of 5 differences over 0.3 eV between those cases, r²SCAN+rVV10 had the right sign in 3, and was off by 0.45 eV (55%) on average. One reference was measured in supercritical CO₂, and one is our slope through two measured rates. No barrier of a metal precursor, or on a nitride, was checked. As a rough test of energies, one molecule's ligand exchanges in r²SCAN+rVV10 released this share of a whole cycle's measured heat, which includes the film's condensation: 72% for Al₂O₃. RPBE has no dispersion term, so can put a state that dispersion binds, as it does a large adsorbed molecule, far too high. The methods' agreement is therefore also counted without it."], "members": [{"member": "Cl", "note": "Its own record lists a doubt. In its adsorbed state a bond of the surface's own has already changed.", "r²SCAN+rVV10": -0.97, "HSE06-D3(BJ)": -0.94, "rev-vdW-DF2": -0.88, "RPBE": -0.4, "ωB97M-V": -0.89}, {"member": "NEtMe", "note": "Its own record lists a doubt. In its adsorbed state a bond of the surface's own has already changed. Its path starts with one bond already parted, for which no saddle was located.", "r²SCAN+rVV10": -0.86, "HSE06-D3(BJ)": -0.85, "rev-vdW-DF2": -0.78, "RPBE": -0.25, "ωB97M-V": -0.75}, {"member": "NMe₂", "note": "Its own record lists a doubt. In its adsorbed state a bond of the surface's own has already changed. Its path starts with one bond already parted, for which no saddle was located. Its barrier is out of a deeper well, in which a bond has already changed.", "r²SCAN+rVV10": -0.93, "HSE06-D3(BJ)": -0.89, "rev-vdW-DF2": -0.81, "RPBE": -0.34, "ωB97M-V": -0.87}], "agreement": {"margin": 0.03, "all methods but RPBE": {"on_each_member's_sign": {"agree": 3, "disagree": 0}, "on_each_pair's_order": {"agree": 1, "disagree": 0, "too_close_to_tell": 2}}, "all methods": {"on_each_member's_sign": {"agree": 3, "disagree": 0}, "on_each_pair's_order": {"agree": 1, "disagree": 0, "too_close_to_tell": 2}}, "HSE06-D3(BJ) against r²SCAN+rVV10": {"on_each_member's_sign": {"agree": 3, "disagree": 0}, "on_each_pair's_order": {"agree": 3, "disagree": 0}, "mean_difference": 0.0267, "mean_absolute_difference_as_percent_of_the_mean_size": 2.9, "mean_absolute_difference_in_changes_between_members_as_percent_of_their_mean_size": 27.3}, "rev-vdW-DF2 against r²SCAN+rVV10": {"on_each_member's_sign": {"agree": 3, "disagree": 0}, "on_each_pair's_order": {"agree": 2, "disagree": 0, "too_close_to_tell": 1}, "mean_difference": 0.0967, "mean_absolute_difference_as_percent_of_the_mean_size": 10.5, "mean_absolute_difference_in_changes_between_members_as_percent_of_their_mean_size": 36.4}, "ωB97M-V against r²SCAN+rVV10": {"on_each_member's_sign": {"agree": 3, "disagree": 0}, "on_each_pair's_order": {"agree": 2, "disagree": 0, "too_close_to_tell": 1}, "mean_difference": 0.0833, "mean_absolute_difference_as_percent_of_the_mean_size": 9.1, "mean_absolute_difference_in_changes_between_members_as_percent_of_their_mean_size": 45.5}, "RPBE against r²SCAN+rVV10": {"on_each_member's_sign": {"agree": 3, "disagree": 0}, "on_each_pair's_order": {"agree": 3, "disagree": 0}, "mean_difference": 0.59, "mean_absolute_difference_as_percent_of_the_mean_size": 64.1, "mean_absolute_difference_in_changes_between_members_as_percent_of_their_mean_size": 36.4}}}, {"quantity": "the reaction energy, in eV", "methods_and_checks": ["Plane-wave PAW DFT on slabs in the DFT code, with no zero-point terms. A learned potential proposed the structures, r²SCAN+rVV10 converged them, and any other method is a single point on those. This sort of step missed our check against measurements. Against 4 measured apparent activation energies, of silanes with silica's OH and of water with Al–CH₃, with zero-point terms added, r²SCAN+rVV10 was off by 0.27 eV on average (31% of their mean size), and too low in 2. On the same structures the error was 0.26 eV (30%) in HSE06-D3(BJ), 0.28 eV (33%) in rev-vdW-DF2, 0.48 eV (56%) in RPBE. Of 5 differences over 0.3 eV between those cases, r²SCAN+rVV10 had the right sign in 3, and was off by 0.45 eV (55%) on average. One reference was measured in supercritical CO₂, and one is our slope through two measured rates. No barrier of a metal precursor, or on a nitride, was checked. As a rough test of energies, one molecule's ligand exchanges in r²SCAN+rVV10 released this share of a whole cycle's measured heat, which includes the film's condensation: 72% for Al₂O₃. RPBE has no dispersion term, so can put a state that dispersion binds, as it does a large adsorbed molecule, far too high. The methods' agreement is therefore also counted without it."], "members": [{"member": "Cl", "note": "Its own record lists a doubt.", "r²SCAN+rVV10": 0.62, "HSE06-D3(BJ)": 0.73, "rev-vdW-DF2": 0.57, "RPBE": 0.55, "ωB97M-V": 0.61}, {"member": "NEtMe", "note": "Its own record lists a doubt.", "r²SCAN+rVV10": -0.63, "HSE06-D3(BJ)": -0.42, "rev-vdW-DF2": -0.54, "RPBE": -1.14, "ωB97M-V": -0.61}, {"member": "NMe₂", "note": "Its own record lists a doubt. Its barrier is out of a deeper well, in which a bond has already changed.", "r²SCAN+rVV10": -0.66, "HSE06-D3(BJ)": -0.62, "rev-vdW-DF2": -0.66, "RPBE": -1.1, "ωB97M-V": -0.67}], "agreement": {"margin": 0.03, "all methods but RPBE": {"on_each_member's_sign": {"agree": 3, "disagree": 0}, "on_each_pair's_order": {"agree": 2, "disagree": 0, "too_close_to_tell": 1}}, "all methods": {"on_each_member's_sign": {"agree": 3, "disagree": 0}, "on_each_pair's_order": {"agree": 2, "disagree": 1}}, "HSE06-D3(BJ) against r²SCAN+rVV10": {"on_each_member's_sign": {"agree": 3, "disagree": 0}, "on_each_pair's_order": {"agree": 2, "disagree": 0, "too_close_to_tell": 1}, "mean_difference": 0.12, "mean_absolute_difference_as_percent_of_the_mean_size": 18.8, "mean_absolute_difference_in_changes_between_members_as_percent_of_their_mean_size": 13.3}, "rev-vdW-DF2 against r²SCAN+rVV10": {"on_each_member's_sign": {"agree": 3, "disagree": 0}, "on_each_pair's_order": {"agree": 2, "disagree": 0, "too_close_to_tell": 1}, "mean_difference": 0.0133, "mean_absolute_difference_as_percent_of_the_mean_size": 7.3, "mean_absolute_difference_in_changes_between_members_as_percent_of_their_mean_size": 10.9}, "ωB97M-V against r²SCAN+rVV10": {"on_each_member's_sign": {"agree": 3, "disagree": 0}, "on_each_pair's_order": {"agree": 2, "disagree": 0, "too_close_to_tell": 1}, "mean_difference": 0.0, "mean_absolute_difference_as_percent_of_the_mean_size": 2.1, "mean_absolute_difference_in_changes_between_members_as_percent_of_their_mean_size": 2.3}, "RPBE against r²SCAN+rVV10": {"on_each_member's_sign": {"agree": 3, "disagree": 0}, "on_each_pair's_order": {"agree": 2, "disagree": 0, "too_close_to_tell": 1}, "mean_difference": -0.34, "mean_absolute_difference_as_percent_of_the_mean_size": 53.4, "mean_absolute_difference_in_changes_between_members_as_percent_of_their_mean_size": 34.4}}}]}